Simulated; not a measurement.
{"formula": "Zr", "space_group": "P6/mmm", "property": "plasma frequency and Fermi velocity", "method": {"name": "r²SCAN", "program": "The DFT code and BoltzTraP2 26.3.1", "known_error": "In our tests on 28 metals, its plasma frequencies missed the measured ones by 13% in the median and were mostly too high, most of all in the magnets Fe and FeSn, at 1.7 and 2.6 times the measured."}, "notes": ["BoltzTraP2 interpolated the bands from 1470 irreducible k-points. The sums over the Fermi surface are at 300 K, without spin–orbit coupling. The plasma frequency is Drude's, unscreened. All electrons are taken to have one mean free path λ, which isn't calculated. Correlations that make electrons heavier are left out."], "values": {"plasma_frequency_eV": 3.9, "rms_fermi_velocity_1e5_m_per_s": 3.99, "resistivity_times_mean_free_path_1e-16_ohm_m2": 13.7, "lowest_plasma_frequency_eV": 3.89, "highest_plasma_frequency_eV": 3.93, "resistivity_times_mean_free_path_along_best_axis_1e-16_ohm_m2": 13.4, "resistivity_times_mean_free_path_along_worst_axis_1e-16_ohm_m2": 14.3}, "structure": {"cell": {"a": 5.039, "c": 3.157}, "sites": [["Zr", "1a", 0, 0, 0], ["Zr", "2d", "1/3", "2/3", 0.5]], "relaxed_in": "r²SCAN", "starting_structure": "a calculated one from the Materials Cloud three-dimensional crystals database, as copied in the data set Massive Atomic Diversity"}, "ground_state": {"method": "r²SCAN", "program": "dft", "energy_above_hull_meV_per_atom": 0, "magnetic_order": "none"}, "notes_on_the_results": {"notes": ["The plasma frequency is 3.89 eV in the ab plane and 3.93 along c, with a root mean square of 3.90.", "The resistivity times λ is 13.4 × 10⁻¹⁶ Ω m² in the ab plane and 14.3 along c, with a harmonic mean of 13.7."]}, "run_times": {"this_property": ["r²SCAN single point with band energies, 6 runs (3 atoms, 832 k-points): from 3 s (bands at 231 k-points) to 10 s (bands at 320 k-points) on 4 vCPUs, summing to 33 s.", "r²SCAN single point with band energies (3 atoms, 832 k-points, bands at 1,470 k-points): 5 s on 16 vCPUs (AMD EPYC).", "BoltzTraP2, band interpolation and Boltzmann transport, 4 runs (3 atoms, 6 bands): from 5 s (96 irreducible k-points) to 18 s (1,470 irreducible k-points) on 4 vCPUs, summing to 39 s.", "Together these used 6.1 vCPU-minutes."]}}